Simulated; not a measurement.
{"formula": "Ca2Hf7O16", "space_group": "R-3", "property": "point defect", "of": {"defect": "interstitial O"}, "method": {"name": "HSE06 supercell at one k-point, with the atoms held where r²SCAN left them after a search in PBEsol, and corrected for its size", "program": "VASP 6.6.1, with our DFT code for the band gap and the permittivities, and pydefect 0.10.1 for the correction"}, "notes": ["Charges from +2 to −2 were calculated, in a supercell of 75 atoms whose images lie 9.5 Å apart. There, at one mean-value k-point, away from Γ, VASP relaxed 18 defect structures with PBEsol, and then, with r²SCAN, the best at each charge that the defect held. A relaxation stops, often at its first step in the second functional, once it is predicted to gain under 4 meV more in the first or 8 meV in the second, and that gain is counted. One that runs out of steps may have up to 50 meV left. The size correction (after Kumagai and Oba) uses a static permittivity of 18.3 to 18.9 by axis.", "Each charge's spin was chosen at a k-point that splits degenerate levels, and in PBEsol unless another came close there, so a higher one may be the true one. Only its likeliest places were calculated, so a lower one may have been missed. Only the nearest neighbours are listed, so longer bonds may be left out.", "The remaining notes are on the crystal's structure and ground state.", "The gap in r²SCAN is typically 20 to 30% too narrow, by our tests."], "caution": "Some of these results are doubtful; see the notes after them.", "structure": {"cell": {"a": 6.327, "c": 26.355}, "sites": [["Ca", "6c", 0, 0, 0.3333], ["Hf", "3a", 0, 0, 0], ["Hf", "18f", 0.0016, 0.3725, 0.8859], ["O", "6c", 0, 0, 0.238], ["O", "6c", 0, 0, 0.4263], ["O", "18f", 0.0076, 0.2882, 0.9596], ["O", "18f", 0.0135, 0.2876, 0.1361]], "relaxed_in": "r²SCAN", "starting_structure": "a calculated one from the Materials Project"}, "values": {"host_band_gap_eV": 5.98, "stable_charges": [2, 1, 0, -2], "transition_levels": [{"charges": "+2/+1", "above_valence_band_eV": 0.5, "below_conduction_band_eV": 5.47}, {"charges": "+1/0", "above_valence_band_eV": 0.79, "below_conduction_band_eV": 5.19}, {"charges": "0/-2", "above_valence_band_eV": 1.82, "below_conduction_band_eV": 4.15}]}, "ground_state": {"method": "r²SCAN", "program": "our DFT code", "energy_above_hull_meV_per_atom": 3, "magnetic_order": "none"}, "notes_on_the_results": {"notes": ["VASP then ran HSE06 on five of the defect's structures and on the perfect cell, with the atoms held. Those are the states that were stable in r²SCAN or might become so, and the hybrid hasn't tested any other charge. The valence-band top is the perfect cell's highest level, moved by r²SCAN's step from its k-point to the true top, and the gap of 6.0 eV is HSE06's by our DFT code. These values leave out spin–orbit coupling, which hardly changes the ground state's gap.", "As the Fermi level rises through the gap, the defect's charge goes from +2 to +1, then 0, then −2. (+2/+1) lies 0.50 eV above the valence-band top and 5.47 eV below the conduction-band bottom. (+1/0) lies 0.79 eV above the valence-band top and 5.19 eV below the conduction-band bottom. (0/−2) lies 1.82 eV above the valence-band top and 4.15 eV below the conduction-band bottom. It takes more than one electron at once (negative U), and there the charge −1 lies 1.08 eV higher.", "Counting from the valence-band top, the study from r²SCAN's energies, in the same gap, has (+2/+1) at 0.29 eV; (+1/0) at 0.83 eV; (0/−2) at 1.68 eV.", "At a charge of −2, it has 4 Hf at 2.15 to 2.18 Å and 6 O at 2.44 to 2.48 Å. At a charge of 0, it has 1 O at 1.49 Å. At a charge of +1, with one unpaired electron and 86% of the atoms' spin on two O, it has 1 O at 1.36 Å. At a charge of +2, it has 2 O at 1.48 Å.", "At a charge of +1, HSE06 leaves a force of 1.9 eV/Å, net of any in the perfect cell, on an atom, so that state might gain up to some tenths of an eV by relaxing.", "In the study in r²SCAN, the last hole at a charge of +2 is bound hardly more deeply, if at all, than one that traps itself in the perfect crystal, which gains 0.66 eV with its self-interaction avoided. So it may belong or pass to the host, and that charge may not be stable. HSE06 often makes so wide a gap too narrow, by a few tenths of an eV or, in the widest, by over 2 eV, so levels may lie further from one edge or both than is given, and one just inside the true gap may be missed."], "on_the_method": {"known_error": "This sort of defect wasn't checked systematically, but donors' levels deeper than 0.1 eV were 0.3 eV from measured ones on average, and anion vacancies' 0.5 eV."}}, "run_times": {"this_property": ["Our DFT code, r²SCAN single point (25 atoms, 32 k-points): 12 s on 4 vCPUs (Intel Xeon 6975P-C).", "Our DFT code, HSE06 single point with band energies (25 atoms, 25 k-points, bands at 2 k-points): 86 s on 16 vCPUs (AMD EPYC).", "Our DFT code, r²SCAN single point with band energies (25 atoms, 81 k-points, bands at 4 k-points): 24 s on 4 vCPUs (Intel Xeon 6975P-C).", "Our DFT code, r²SCAN DFPT Γ-point phonons, permittivity and Born charges with their ground state (25 atoms, 32 k-points, further k-points of its own for the field's response): 3.0 min on 4 vCPUs (AMD EPYC 9R45).", "pydefect, finite-size charge corrections, 22 runs: 2 to 3 s each on 4 vCPUs, summing to 50 s.", "Its runs, timed or not, include those on the perfect crystal, and the semilocal search for the defect's structures."]}}